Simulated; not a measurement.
{"series": "Ru(Me-amd)2(CO)* (Me-amd is N,N'-dimethylacetamidinate, C4H9N2), on the clean faces of conductors", "what_changes": "the face", "about": "These values are gathered from the members' own records, and the series may have further members that aren't given here. A pair of members is compared in the methods that have both. The methods disagree on it if two put it in opposite orders, each by more than any stated margin, and it's otherwise too close to tell if one is within that margin. Signs are counted likewise. A percentage is null where the mean size is within the margin. Agreement between methods doesn't show that they're right.", "quantities": [{"quantity": "the energy of Ru(solid) + 9 CH4(g) + 4 NH3(g) + H2O(g) → Ru(Me-amd)2(CO)* + 16 H2(g), in eV", "methods_and_checks": ["Plane-wave PAW DFT. rev-vdW-DF2 made the structures and vibrations, from starts that learned potentials proposed, and r²SCAN+rVV10, optB88-vdW and RPBE are single points on those structures. optB88-vdW is close kin to rev-vdW-DF2, so their agreement shows little, and RPBE has no dispersion, so it binds large fragments too weakly. A star marks what is adsorbed. Each fragment is alone in its cell on a clean face, where a film that grows is crowded and rough. Energies are electronic, with no zero-point energy unless they say so. Against 9 binding energies of H, O and small molecules on Ru, Rh and Ir, derived from measurements, the mean absolute error was 0.33 eV (29% of the mean size) in rev-vdW-DF2, 0.49 (43%) in r²SCAN+rVV10, 0.33 (29%) in optB88-vdW and 0.29 (25%) in RPBE. In rev-vdW-DF2, all of them were too strong. RPBE's error is mostly that of NH₃ and two alkanes, which it binds too weakly or not at all. In rev-vdW-DF2, 7 differences between them of over 0.2 eV (0.61 on average) were 25% off, and 100% had the right sign. So rev-vdW-DF2 missed our pass mark (0.2 eV and 25%, with differences under 50% off and 85% right in sign). Trends between faces are barely tested. No measured case had a halogen, a precursor or a large ligand, or was on Mo or a compound. In all 26 whole reactions that were checked against tabulated enthalpies (of metal halides, carbonyls and RuO₄), all four methods put the way from the gaseous precursor to the film too far uphill, by a mean 1.6 to 1.9 eV a molecule (47% to 57% of the mean size). Their spread doesn't show this error, and how it's shared among the steps is unknown."], "members": [{"member": "CsCl-type RuSi(110)", "rev-vdW-DF2": 8.34, "r²SCAN+rVV10": 9.52, "optB88-vdW": 8.0, "RPBE": 13.29}, {"member": "Ru(0001)", "rev-vdW-DF2": 7.37, "r²SCAN+rVV10": 8.29, "optB88-vdW": 7.14, "RPBE": 13.1}, {"member": "Ru(10-11)", "rev-vdW-DF2": 6.26, "r²SCAN+rVV10": 7.09, "optB88-vdW": 6.03, "RPBE": 11.8}, {"member": "Ru(10-15)", "note": "In DFT 1 of its 3 starts didn't stay whole, and the lowest of those became Ru(Me-amd)(CO)* + Me-amd*, so this minimum may be a high and short-lived one, whose energy is no guide to how strongly the face binds it.", "rev-vdW-DF2": 5.83, "r²SCAN+rVV10": 6.71, "optB88-vdW": 5.46, "RPBE": 10.89}, {"member": "RuAl(100)", "rev-vdW-DF2": 6.89, "r²SCAN+rVV10": 8.21, "optB88-vdW": 6.36, "RPBE": 11.11}, {"member": "RuAl(110)", "rev-vdW-DF2": 7.66, "r²SCAN+rVV10": 8.68, "optB88-vdW": 7.41, "RPBE": 12.96}], "agreement": {"margin": 0.05, "all methods but RPBE": {"on_each_member's_sign": {"agree": 6, "disagree": 0}, "on_each_pair's_order": {"agree": 15, "disagree": 0}}, "all methods": {"on_each_member's_sign": {"agree": 6, "disagree": 0}, "on_each_pair's_order": {"agree": 13, "disagree": 2}}, "r²SCAN+rVV10 against rev-vdW-DF2": {"on_each_member's_sign": {"agree": 6, "disagree": 0}, "on_each_pair's_order": {"agree": 15, "disagree": 0}, "mean_difference": 1.02, "mean_absolute_difference_as_percent_of_the_mean_size": 14.5, "mean_absolute_difference_in_changes_between_members_as_percent_of_their_mean_size": 20.0}, "optB88-vdW against rev-vdW-DF2": {"on_each_member's_sign": {"agree": 6, "disagree": 0}, "on_each_pair's_order": {"agree": 15, "disagree": 0}, "mean_difference": -0.325, "mean_absolute_difference_as_percent_of_the_mean_size": 4.6, "mean_absolute_difference_in_changes_between_members_as_percent_of_their_mean_size": 11.7}, "RPBE against rev-vdW-DF2": {"on_each_member's_sign": {"agree": 6, "disagree": 0}, "on_each_pair's_order": {"agree": 13, "disagree": 2}, "mean_difference": 5.13, "mean_absolute_difference_as_percent_of_the_mean_size": 72.7, "mean_absolute_difference_in_changes_between_members_as_percent_of_their_mean_size": 55.5}}}]}